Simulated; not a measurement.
{"formula": "InAsSe3", "space_group": "Cmc2_1", "property": "point defect", "of": {"defect": "Mg on In's site"}, "method": {"name": "HSE06 supercell at one k-point, with the atoms held where r²SCAN+rVV10 left them after a search in PBEsol, and corrected for its size", "program": "VASP 6.6.1, with our DFT code for the band gap and the permittivities, and pydefect 0.10.1 for the correction"}, "notes": ["Charges from +1 to −1 were calculated, in a supercell of 50 atoms whose images lie 10.1 Å apart. There, at one mean-value k-point, away from Γ, VASP relaxed nine defect structures with PBEsol, and then, with r²SCAN+rVV10, the best at each charge that the defect held. A relaxation stops, often at its first step in the second functional, once it is predicted to gain under 4 meV more in the first or 8 meV in the second, and that gain is counted. One that runs out of steps may have up to 50 meV left. The size correction (after Kumagai and Oba) uses a static permittivity of 11 to 65 by axis.", "Only the nearest neighbours are listed, so longer bonds may be left out.", "A shallow level's depth isn't the hybrid's own, since the model takes its mass and permittivity from the study in r²SCAN."], "caution": "Some of these results are doubtful; see the notes after them.", "values": {"host_band_gap_eV": 1.22, "stable_charges": [0, -1], "transition_levels": [{"charges": "0/-1", "above_valence_band_eV": 0.01, "below_conduction_band_eV": 1.21, "kind": "shallow acceptor"}]}, "structure": {"cell": {"a": 3.855, "b": 19.414, "c": 6.598}, "sites": [["In", "4a", 0, 0.162, 0], ["As", "4a", 0, 0.3522, 0.0001], ["Se", "4a", 0, 0.0791, 0.3424], ["Se", "4a", 0, 0.2502, 0.6535], ["Se", "4a", 0, 0.4164, 0.3236]], "relaxed_in": "r²SCAN+rVV10", "starting_structure": "a calculated one from the Alexandria database"}, "ground_state": {"method": "r²SCAN+rVV10", "program": "our DFT code", "energy_above_hull_meV_per_atom": 4, "magnetic_order": "none"}, "notes_on_the_results": {"notes": ["VASP then ran HSE06 on two of the defect's structures and on the perfect cell, with the atoms held. Those are the states that were stable in r²SCAN or might become so, and the hybrid hasn't tested any other charge. The valence-band top is the perfect cell's highest level, moved by r²SCAN's step from its k-point to the true top, and the gap of 1.2 eV is HSE06's by our DFT code.", "As the Fermi level rises through the gap, the defect's charge goes from 0 to −1. (0/−1) is shallow: no deeper state of its hole was found, and a hydrogen-like model with a calculated band mass of 0.56 free-electron masses binds it by roughly 0.01 eV. No positive state was found to be stable in the gap.", "Counting from the valence-band top, the study from r²SCAN+rVV10's energies, in the same gap, has (0/−1) shallow, about 0.01 eV from the valence-band top by a hydrogen-like model.", "At a charge of −1, it has 6 Se at 2.68 to 2.80 Å, where In had 6 Se at 2.72 to 2.86 Å.", "In HSE06 some of the charge is in a band at a charge of 0, so that state is left out.", "These further numbers aren't settled. A state at a charge of 0 isn't counted, since some of the charge is in a band. If it is counted, then by HSE06's own states, at 0 and −1, (0/−1) lies 0.07 eV above the valence-band top. The energy of so spread a hole depends on the cell. At its one k-point, the perfect crystal's highest filled level lies 0.15 eV below the valence-band top, and the hole gains up to 0.11 eV by exchange with itself.", "The remaining notes are on the crystal's structure and ground state.", "The crystal's relaxation moved far from the starting structure.", "At its size, the gap in r²SCAN+rVV10 is typically 20 to 40% too narrow, by our tests, and can be under half the real one."], "on_the_method": {"known_error": "Only two deep acceptors' levels were checked, which were 0.06 and 0.13 eV deeper than measured."}}, "run_times": {"this_property": ["Our DFT code, r²SCAN single point, 2 runs (10 atoms): 11 s (36 k-points) and 25 s (144 k-points) on 4 vCPUs (AMD EPYC).", "Our DFT code, r²SCAN single point with band energies, 3 runs (10 atoms, 36 k-points): from 12 s (bands at 35 k-points) to 18 s (bands at 66 k-points) on 4 vCPUs (AMD EPYC), summing to 42 s.", "Our DFT code, HSE06 single point with band energies (10 atoms, 80 k-points, bands at 6 k-points): 5.1 min on 16 vCPUs (Intel Xeon).", "Our DFT code, r²SCAN single point with band energies (10 atoms, 135 k-points, bands at 4 k-points): 14 s on 4 vCPUs (Intel Xeon).", "Our DFT code, r²SCAN DFPT Γ-point phonons, permittivity and Born charges with their ground state (10 atoms, 135 k-points, 600-point k-mesh for the density and further k-points of its own for the field's response): 2.2 min on 16 vCPUs (Intel Xeon).", "pydefect, finite-size charge corrections, 9 runs: 2 to 3 s each on 4 vCPUs, summing to 23 s.", "Its runs, timed or not, include those on the perfect crystal, and the semilocal search for the defect's structures."]}}